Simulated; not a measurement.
{"formula": "MgCdS2", "space_group": "P3m1", "property": "electric field gradients and quadrupole couplings", "method": {"name": "r²SCAN", "program": "dft", "known_error": "In our tests on 74 crystals, 83 quadrupole couplings of various elements lay typically 10% from the measured ones, and within 25% four times in five, though small ones can be far off."}, "notes": ["The gradients are for atoms at rest. Vzz is the tensor's principal value of largest size. A coupling is the size of eQVzz/h, for the isotope's tabulated quadrupole moment Q (Stone, IAEA, INDC(NDS)-0833, 2021). A site's number counts its element's sites in the structure's order.", "The remaining notes are on the crystal's structure and ground state.", "The gap in r²SCAN is typically 20 to 30% too narrow, by our tests."], "structure": {"cell": {"a": 4.093, "c": 6.627}, "sites": [["Mg", "1a", 0, 0, 0], ["Cd", "1b", "1/3", "2/3", 0.4938], ["S", "1a", 0, 0, 0.6296], ["S", "1b", "1/3", "2/3", 0.1094]], "relaxed_in": "r²SCAN", "starting_structure": "a calculated one from the Open Quantum Materials Database"}, "values": {"sites": {"Mg": {"Vzz_1e21_V_per_m2": 0.145, "asymmetry": 0.0, "Vzz_axis": "along c (towards a neighbouring S)", "isotope": "25Mg", "quadrupole_coupling_size_MHz": 0.696, "highest_NQR_line_MHz": 0.209}, "Cd": {"Vzz_1e21_V_per_m2": -0.029, "asymmetry": 0.0}, "S1": {"Vzz_1e21_V_per_m2": -2.38, "asymmetry": 0.0, "isotope": "33S", "quadrupole_coupling_size_MHz": 4.0, "highest_NQR_line_MHz": 2.0}, "S2": {"Vzz_1e21_V_per_m2": 2.86, "asymmetry": 0.0, "isotope": "33S", "quadrupole_coupling_size_MHz": 4.79, "highest_NQR_line_MHz": 2.4}}}, "ground_state": {"method": "r²SCAN", "program": "dft", "energy_above_hull_meV_per_atom": 16, "magnetic_order": "none"}, "run_times": {"this_property": ["r²SCAN single point with electric field gradients (4 atoms, 450 k-points): 5 s on 4 vCPUs (AMD EPYC)."]}}